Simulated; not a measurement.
{"formula": "HfTiRu2H6", "space_group": "Amm2", "property": "band gap", "method": {"name": "HSE06, without phonons or spin–orbit coupling", "program": "dft", "known_error": "In our tests HSE06 closed several narrow gaps, of up to 0.3 eV, and an optical one of 0.75 eV. A zero can also be false where the real crystal has a lower symmetry."}, "caution": "The crystal's structure or ground state is in some doubt; see the notes after the results.", "structure": {"cell": {"a": 4.431, "b": 3.566, "c": 10.435}, "sites": [["Hf", "2a", 0, 0, 0], ["Ti", "2b", 0.5, 0, 0.2525], ["Ru", "2a", 0, 0, 0.7144], ["Ru", "2b", 0.5, 0, 0.5468], ["H", "2a", 0, 0, 0.2146], ["H", "2b", 0.5, 0, 0.0471], ["H", "4c", 0.24, 0, 0.4299], ["H", "4c", 0.2801, 0, 0.8217]], "relaxed_in": "r²SCAN", "starting_structure": "a calculated one, made by putting other elements into a structure from the Materials Project or the Crystallography Open Database and relaxing it with the learned potential PET-OMat"}, "values": {"band_gap_eV": 0.0, "sizes_of_the_largest_moments_within_atomic_spheres_μB": {"Ti": 0.27}}, "ground_state": {"method": "r²SCAN", "program": "dft", "energy_above_hull_meV_per_atom": 31, "band_gap_eV": 0.0, "band_gap_with_spin_orbit_eV": 0.0, "magnetic_order": "antiferromagnetic", "kind_of_order_is_decided_in_this_method": false}, "notes_on_the_results": {"notes": ["The remaining notes are on the crystal's structure and ground state.", "The magnetic order is undecided, since the lowest states are too close to rank with confidence. DFT often gives a metal weak moments that the real one lacks, so this one's may not be real."]}, "run_times": {"this_property": ["HSE06 single point with band energies, 2 runs (20 atoms, 96 k-points, bands at 10 k-points, spin-polarised): 2.8 to 2.9 min each on 16 vCPUs (Intel Xeon).", "PBEsol+U single point, 4 runs (20 atoms, 18 k-points, spin-polarised): 13 to 27 s each on 4 vCPUs (Intel Xeon), summing to 81 s.", "PBEsol+U search for the lowest filling of the orbitals (20 atoms, 18 k-points, spin-polarised, light settings): 2.0 min on 4 vCPUs (Intel Xeon).", "Together these used 1.8 vCPU-hours."]}}